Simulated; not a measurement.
{"formula": "SrPd3Si2", "space_group": "P6/mmm", "property": "Bader charges", "method": {"name": "r²SCAN, with Bader's analysis of the density", "program": "our DFT code", "known_error": "In our tests on over 100 crystals, our DFT code's and VASP's mean charges of an element differed by 0.01 e in the median, and by about 0.3 e at most, in perchlorates, where our DFT code's match a calculation with all the electrons."}, "notes": ["A Bader charge is not an oxidation state: in a salt it's usually smaller, and in an alloy it also counts how the atoms share the space.", "Our own script averages the atoms' charges, and gives any maximum of the density on a bond between two like atoms of a non-metal or metalloid to those atoms.", "Electrons between the atoms, as in an electride, count as an atom's unless the density has a maximum there."], "caution": "The crystal's structure or ground state is in some doubt; see the notes after the results.", "values": {"mean_charges_e": {"Sr": 1.43, "Pd": -0.71, "Si": 0.35}, "mean_basin_volumes_Å3": {"Sr": 18.0, "Pd": 20.0, "Si": 14.3}}, "structure": {"cell": {"a": 5.752, "c": 3.724}, "sites": [["Sr", "1a", 0, 0, 0], ["Pd", "3g", 0.5, 0, 0.5], ["Si", "2c", "1/3", "2/3", 0]], "relaxed_in": "r²SCAN", "starting_structure": "a calculated one from the Alexandria database"}, "ground_state": {"method": "r²SCAN", "program": "our DFT code", "energy_above_hull_meV_per_atom": 55, "magnetic_order": "none"}, "notes_on_the_results": {"notes": ["The remaining notes are on the crystal's structure and ground state.", "The crystal lies 55 meV per atom above another structure of this formula, one built by analogy with a form of NaPd₃Si₂, in space group Imm2."]}, "run_times": {"this_property": ["Our DFT code, r²SCAN single point with Bader charges (6 atoms, 1,053 k-points): 23 s on 4 vCPUs (Intel Xeon)."]}}